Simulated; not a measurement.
{"formula": "LaTaO4", "space_group": "P2/c", "property": "lattice thermal conductivity", "of": {"temperature_K": 600}, "method": {"name": "the phonons' Boltzmann equation with three-phonon, four-phonon and isotope scattering, and wave-like tunnelling between branches, on forces from r²SCAN", "program": "The DFT code, phono3py 4.13 and FourPhonon 1.3, with our own scripts for the force constants", "known_error": "In our test of r²SCAN near 300 K on 7 crystals with such strongly damped phonons, it was typically a factor of 1.4 from the measured value, and mostly too low."}, "notes": ["The crystal is taken as perfectly ordered, and any mixing of its elements on one kind of site, as in a solid solution, would usually lower the conductivity, and greatly if their masses differ widely.", "The conductivity is a mean over directions, for the perfect lattice as it is at 0 K, whether or not that survives to this temperature.", "The force constants were fitted to the forces in 118 randomly displaced supercells, with Born charges found by perturbation theory with r²SCAN.", "The strongest bonds set the cubic forces' share, which says little of a loosely held atom.", "The carriers' medians are weighted by the heat that each mode carries, and that of the free path needn't be the product of the other two. These medians follow whichever modes still carry the heat, so more scattering can raise them.", "Branches are counted from the lowest at each wavevector.", "The phonons' mesh has 729 wavevectors, and a listed mode's share of the heat is that of all its equivalent wavevectors together. The modes nearest Γ also stand for the longer waves that the mesh misses, so their shares, and those of the lowest frequencies, depend on the mesh.", "Tunnelling between branches is in the conductivity, and is left out of the shares of the heat and of the medians.", "The grains' walls are taken to scatter every phonon. The values by axis within one grain have the bulk crystal's tunnelling.", "Wavevectors q are in the reciprocal axes of the conventional cell.", "The values leave out spin–orbit coupling.", "The remaining notes are on the crystal's structure and ground state.", "In a wide-gap oxide of Ti, V, Nb, Ta, Mo or W, the gap in r²SCAN is typically 0 to 15% below the measured edge of absorption, by our tests."], "caution": "Some of these results are doubtful; see the notes after them.", "values": {"conductivity_W_per_m_K": 3.2, "conductivity_by_axis_W_per_m_K": {"a": 3.5, "b": 2.6, "c": 3.5}, "principal_conductivities_W_per_m_K": [2.6, 3.3, 3.8], "isotopically_pure_conductivity_W_per_m_K": 3.2, "conductivity_in_100_nm_grains_W_per_m_K": 2.6, "conductivity_by_axis_within_one_100_nm_grain_W_per_m_K": {"a": 2.8, "b": 2.1, "c": 2.9}, "frequency_below_which_heat_is_carried_in_100_nm_grains_cm-1": {"50%": 78, "90%": 431}, "percent_of_heat_by_the_lowest_three_branches_in_100_nm_grains": 61, "lattice_thermal_diffusivity_mm2_per_s": 1.2, "isochoric_heat_capacity_MJ_per_m3_K": 2.79, "heat_carriers": {"median_free_path_nm": 12, "median_speed_km_per_s": 2.7, "median_lifetime_ps": 4.1, "percent_of_heat_capacity_that_carries_half_the_heat": 1.2}, "frequency_below_which_heat_is_carried_cm-1": {"50%": 63, "90%": 367}, "percent_of_heat_by_frequency_cm-1": {"0 to 100": 69, "100 to 200": 15, "200 to 300": 3, "300 to 400": 4, "400 to 500": 2, "500 to 600": 2, "over 600": 4}, "percent_of_heat_by_branch": {"1": 21, "2": 24, "3": 23, "4": 2, "5": 3, "6": 2, "7 to 36": 24}, "modes_that_carry_the_most_heat": [{"branch": 3, "at": "q = (1/9, 0, 0)", "equivalent_wavevectors": 2, "frequency_cm-1": 42, "speed_km_per_s": 5.9, "lifetime_ps": 24, "percent_of_heat": 4.0}, {"branch": 3, "at": "q = (0, 0, 1/9)", "equivalent_wavevectors": 2, "frequency_cm-1": 41, "speed_km_per_s": 5.9, "lifetime_ps": 18, "percent_of_heat": 2.7}, {"branch": 3, "at": "q = (0, 1/9, 0)", "equivalent_wavevectors": 2, "frequency_cm-1": 30, "speed_km_per_s": 4.6, "lifetime_ps": 21, "percent_of_heat": 1.9}, {"branch": 3, "at": "q = (0, 1/9, 1/9)", "equivalent_wavevectors": 4, "frequency_cm-1": 50, "speed_km_per_s": 5.2, "lifetime_ps": 8.9, "percent_of_heat": 1.9}, {"branch": 2, "at": "q = (0, 1/9, 0)", "equivalent_wavevectors": 2, "frequency_cm-1": 20, "speed_km_per_s": 3.1, "lifetime_ps": 45, "percent_of_heat": 1.8}, {"branch": 1, "at": "q = (1/9, 1/9, 0)", "equivalent_wavevectors": 4, "frequency_cm-1": 25, "speed_km_per_s": 2.7, "lifetime_ps": 26, "percent_of_heat": 1.5}, {"branch": 2, "at": "q = (0, 0, 1/9)", "equivalent_wavevectors": 2, "frequency_cm-1": 20, "speed_km_per_s": 2.9, "lifetime_ps": 34, "percent_of_heat": 1.3}, {"branch": 2, "at": "q = (1/9, 1/9, 0)", "equivalent_wavevectors": 4, "frequency_cm-1": 30, "speed_km_per_s": 3.0, "lifetime_ps": 18, "percent_of_heat": 1.3}], "heat_capacity_weighted_anharmonic_linewidth_percent_of_frequency": 4.3, "cubic_forces_at_classical_thermal_displacements_percent_of_harmonic": 20, "four_phonon_percent_of_heat_carrying_phonons_scattering": 8, "tunnelling_percent_of_conductivity": 14}, "structure": {"cell": {"a": 5.32, "b": 5.721, "c": 5.48, "beta": 96.62}, "sites": [["La", "2e", 0, 0.2339, 0.25], ["Ta", "2f", 0.5, 0.6817, 0.25], ["O", "4g", 0.2599, 0.102, 0.6156], ["O", "4g", 0.28, 0.4375, 0.9941]], "relaxed_in": "r²SCAN", "starting_structure": "a calculated one from the Alexandria database"}, "ground_state": {"method": "r²SCAN", "program": "dft", "energy_above_hull_meV_per_atom": 0, "magnetic_order": "none"}, "notes_on_the_results": {"notes": ["The direction of the lowest principal value lies along b.", "The conductivity would be 8% higher without four-phonon scattering, and unchanged in the relaxation-time approximation.", "Our own correction for the longest sound waves, which phono3py's mesh samples poorly, gives 11% of the conductivity.", "Tunnelling isn't calculated again for the mean values without four-phonon scattering, with one isotope of each element and in grains, but is held at 0.46 W/(m K).", "By the fitted force constants, the lowest optical mode at Γ is 102 cm⁻¹, with 56% of its kinetic energy on Ta and 40% on La; and the lowest mode of the waves that double the cell, at q = (1/2, 1/2, 0), is 67 cm⁻¹, with 69% of its kinetic energy on Ta, 20% on La and 11% on O.", "At 600 K its phonons are strongly damped. Heat then also shifts their frequencies, which is left out, and can change the value by a third or more.", "A separate calculation of its harmonic spectrum, by frozen waves, found no imaginary mode at its own wavevectors."]}, "run_times": {"this_property": ["Drawing of randomly displaced supercells: 1 s on 4 vCPUs (Intel Xeon).", "r²SCAN single point, 76 runs: from 15 s (36 atoms, 6 k-points) to 42 s (60 atoms, 4 k-points) on 4 vCPUs (AMD EPYC), summing to 36 min.", "r²SCAN single point, 46 runs: from 9 s (48 atoms, 12 k-points) to 26 s (60 atoms, 6 k-points) on 16 vCPUs, summing to 11 min.", "r²SCAN DFPT permittivity and Born charges with their ground state (12 atoms, 60 k-points, further k-points of its own for the field's response): 8 s on 16 vCPUs (AMD EPYC).", "phono3py and FourPhonon, phonon Boltzmann transport with three-phonon scattering and randomly sampled four-phonon processes, after a fit of force constants to given forces (12 atoms, 729 three-phonon q-points): 6.4 min on 16 vCPUs (Intel Xeon).", "Together these used 7.0 vCPU-hours."]}}